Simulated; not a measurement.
{"formula": "Ga4SnSe7", "space_group": "Pc", "property": "relaxed structure and ground state", "method": {"name": "BLYP", "program": "dft", "in_general": "The crystal is relaxed with density functional theory in a plane-wave PAW code, using BLYP, a GGA functional, with spin. DFT starts from a learned potential's guess (PET-MAD or PET-OMat) where that lies near the starting structure, and from the starting structure too where the guess goes far. A few collinear magnetic orders are tried wherever a moment survives, and the relaxation keeps the starting symmetry unless such an order lowers it. All this is at 0 K, for perfectly ordered crystals, without zero-point energy, spin–orbit coupling, a Hubbard U or long-range dispersion forces."}, "values": {"volume_Å3_per_atom": 30.75, "density_g_per_cm3": 4.28, "formation_energy_eV_per_atom": -0.588, "band_gap_eV": 1.29, "least_direct_gap_eV": 1.34, "magnetic_order": "none"}, "structure": {"cell": {"a": 7.95, "b": 7.03, "c": 13.717, "beta": 105.74}, "sites": [["Ga", "2a", 0, 0.0515, 0], ["Ga", "2a", 0.2437, 0.4321, 0.5019], ["Ga", "2a", 0.3616, 0.2425, 0.2362], ["Ga", "2a", 0.4959, 0.0634, -0.0008], ["Sn", "2a", 0.836, 0.3346, 0.1915], ["Se", "2a", 0.089, 0.0515, 0.1891], ["Se", "2a", 0.2105, 0.2362, 0.9239], ["Se", "2a", 0.3677, 0.4299, 0.6842], ["Se", "2a", 0.4722, 0.2678, 0.429], ["Se", "2a", 0.5887, 0.0416, 0.1886], ["Se", "2a", 0.7309, 0.25, 0.9593], ["Se", "2a", 0.957, 0.2765, 0.4355]], "relaxed_in": "BLYP", "starting_structure": "a measured one from the Crystallography Open Database", "before_relaxation": {"space_group": "Pc", "cell": {"a": 7.577, "b": 6.666, "c": 13.023, "beta": 106.68}, "sites": [["Ga", "2a", 0, 0.0616, 0], ["Ga", "2a", 0.2491, 0.4235, 0.5075], ["Ga", "2a", 0.3723, 0.2482, 0.2421], ["Ga", "2a", 0.5039, 0.0732, 0.0023], ["Sn", "2a", 0.8464, 0.3718, 0.1912], ["Se", "2a", 0.09, 0.0601, 0.1941], ["Se", "2a", 0.2121, 0.2449, 0.9241], ["Se", "2a", 0.3688, 0.412, 0.6948], ["Se", "2a", 0.4854, 0.2689, 0.439], ["Se", "2a", 0.6092, 0.056, 0.1958], ["Se", "2a", 0.7288, 0.2666, 0.9505], ["Se", "2a", 0.9546, 0.2755, 0.4351]]}}, "measured": ["Measured at an unlisted temperature: a = 7.577 Å, b = 6.666 Å, c = 13.023 Å and β = 106.68° (Luo et al., Chemistry of Materials, 2014; COD 4001921). The relaxed volume is 17.1% larger. In the measured cell, the relaxed fractional coordinates put every atom within 0.26 Å of its measured place."], "notes_on_the_results": {"notes": ["Relaxed Ga₄SnSe₇: space group Pc, 24 atoms in the primitive cell, 30.75 Å³ per atom, 4.28 g/cm³", "Neighbours: Ga1, Ga2, Ga3 and Ga4 have 4 Se at 2.42 to 2.57 Å [GaSe₄ tetrahedron, angles 102 to 122°]. Sn has 4 Se (2 at 2.84, 1 at 3.12 and 1 at 3.25 Å) [SnSe₄, all to one side, with angles of 81 to 162°]. Se1, Se5 and Se6 have 2 Ga at 2.46 to 2.51 Å (102 to 108° apart) and 1 Sn at 2.84 to 3.12 Å. Se2 and Se4 have 3 Ga at 2.51 to 2.57 Å. Se3 has 2 Ga at 2.42 and 2.43 Å (105° apart). Se7 has 2 Ga at 2.46 and 2.47 Å (105° apart) and 1 Sn at 3.25 Å. The shortest Ga–Sn distance is 3.75 Å and Ga–Ga 3.85 Å.", "Formation energy: −0.588 eV per atom, from α-Ga (space group Cmce), grey Sn (space group Fd-3m) and trigonal Se (space group P3_121).", "Magnetism: no moments survive from a start with parallel spins.", "Band gap (BLYP): 1.29 eV, indirect, from the zone-boundary point k = (0, 0.5, 0) to Γ. The least direct gap is 1.34 eV, at Γ. Here k is in the reciprocal axes of the conventional cell."]}, "run_times": {"this_calculation": ["The learned potential PET-MAD, first guess at the structure, which DFT may not use (24 atoms): 11 s on 4 vCPUs (AMD EPYC).", "BLYP single point (24 atoms, 18 k-points, spin-polarised): 42 s on 4 vCPUs (AMD EPYC).", "BLYP single point (24 atoms, 60 k-points): 22 s on 16 vCPUs (AMD EPYC).", "BLYP relaxation (24 atoms, 18 k-points, 9 steps): 24 s on 16 vCPUs (AMD EPYC).", "BLYP single point with band energies, 3 runs (24 atoms, 12 k-points): from 16 s (bands at 22 k-points) to 33 s (bands at 60 k-points) on 16 vCPUs (AMD EPYC), summing to 80 s.", "Together these used 37 vCPU-minutes."]}}